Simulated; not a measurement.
{"fragment": "CH3N(CH)CH2CN(CH3)CH3", "formula": "C6H12N2", "face": "Ni(111)", "about": "Part of a network of reactions for the thermal atomic layer deposition of Ni on itself. The slab was cut from the crystal at rev-vdW-DF2's lattice (a = 3.497 Å), and is 6.1 Å thick, with its lowest 50% of atoms held. It's a magnet in rev-vdW-DF2, with up to 0.7 μB on an atom, and the learned potentials that proposed its structures take no spin. In rev-vdW-DF2's tests of this slab with Cl, CO and an adatom, a finer k-mesh than the energies' moved an energy of adsorption by up to 0.01 eV (0.8%), a wider cell (where the site was the same) by 0.007 eV (0.4%), and more held layers by 0.01 eV (0.6%), where the percentages are of those energies' mean size. r²SCAN+rVV10 makes the clean slab a stronger magnet than rev-vdW-DF2 does (0.81 μB an atom against 0.65), and can stand apart on it: counted from CH₄ and H₂, it puts a C atom 0.48 eV higher, against at most 0.13 on the pure metals without spin.", "method": "Plane-wave PAW DFT. rev-vdW-DF2 made the structures and vibrations, from starts that learned potentials proposed, and r²SCAN+rVV10, optB88-vdW and RPBE are single points on those structures. optB88-vdW is close kin to rev-vdW-DF2, so their agreement shows little, and RPBE has no dispersion, so it binds large fragments too weakly. A star marks what is adsorbed. Each fragment is alone in its cell on a clean face, where a film that grows is crowded and rough. Energies are electronic, with no zero-point energy unless they say so. The slab is Ni64, with its lowest 32 atoms held, in a cell of 0.85 nm² by 25 Å, with a dipole correction. Its k-mesh is 2×2 shifted for structures and 3×3 shifted for energies, which are extrapolated from a Gaussian smearing of 0.2 eV. Each energy had a search for lower electronic states. rev-vdW-DF2's also tested for a magnet, and the other methods have spin only where it found one. Free molecules and solids were relaxed in rev-vdW-DF2 too, in cells and meshes of their own, and each method has one cutoff for them and the slab. Atoms count as bonded within 1.22 times the sum of their covalent radii plus 0.1 Å, and hollows of different stacking aren't told apart. Wavenumbers are with the slab held still, so by the reduced mass the stretch of a bond to one of its atoms is too low, by up to about half where that atom is much the lighter.", "search": "The learned potential PET-MAD relaxed 112 starts, which were made by docking it at random sites. It then tried 96 changes to the lowest. Another learned potential relaxed 144 more starts. DFT relaxed 5 of the proposed structures.", "known_errors": ["Against 9 binding energies of H, O and small molecules on Ru, Rh and Ir, derived from measurements, the mean absolute error was 0.33 eV (29% of the mean size) in rev-vdW-DF2, 0.49 (43%) in r²SCAN+rVV10, 0.33 (29%) in optB88-vdW and 0.29 (25%) in RPBE. In rev-vdW-DF2, all of them were too strong. RPBE's error is mostly that of NH₃ and two alkanes, which it binds too weakly or not at all. In rev-vdW-DF2, 7 differences between them of over 0.2 eV (0.61 on average) were 25% off, and 100% had the right sign. So rev-vdW-DF2 missed our pass mark (0.2 eV and 25%, with differences under 50% off and 85% right in sign). Trends between faces are barely tested. No measured case had a halogen, a precursor or a large ligand, or was on Mo or a compound.", "A random 75 early fragments were searched again, about three times as hard and from another seed. In rev-vdW-DF2 that found a state over 0.1 eV lower (3% of a mean formation energy) in 6 of them, by at most 0.8 eV. The larger ones among them had had about 50 to 65 starts on PET-MAD, where later ones have 112."], "first_starts_that_became_something_else_on_PET-MAD": {"CH3N(C)CH2CN(CH3)CH3* + H*": 7, "CH3N(C)CH2CHN(CH3)CH3*": 1, "cyclo[C(N(CH3)2)CH2N(CH3)CH]*": 1}, "formation_energy_eV": {"reaction": "6 CH4(g) + 2 NH3(g) → CH3N(CH)CH2CN(CH3)CH3* + 9 H2(g)", "rev-vdW-DF2": 5.78, "r²SCAN+rVV10": 6.47, "optB88-vdW": 5.77, "RPBE": 9.25, "range": "3.48 eV, 51% of their mean size (0.70 eV without RPBE)", "signs": "agree"}, "in_rev-vdW-DF2": {"bonded": "C to 2 Ni; N to 1 Ni (×2); C to 3 Ni", "bonds_to_the_slab_Å": {"C1–Ni(s)": [1.85, 1.93], "N3–Ni(s)": [2.01], "C11–Ni(s)": [1.9, 1.94, 2.33], "N12–Ni(s)": [2.02]}, "own_bonds_Å": {"C1–N3": 1.48, "N3–C4": 1.47, "N3–C8": 1.47, "C8–C11": 1.53, "C11–N12": 1.47, "N12–C13": 1.48, "N12–C17": 1.48}, "bader_charge_e": -0.53, "bader_charges_e": {"C1": -0.04, "N3": -0.94, "C4": 0.3, "C8": 0.31, "C11": 0.01, "N12": -0.94, "C13": 0.29, "C17": 0.29}, "work_function_eV": {"clean": 5.33, "with_it": 3.53}, "d_band_centre_of_the_bonded_atoms_when_clean_eV": -1.46, "moment_of_the_cell_μB": {"clean": 41.45, "with_it": 39.5}, "largest_move_of_a_slab_atom_Å": 0.25, "wavenumbers_cm-1": "99 116 126 171 186 212 227 243 257 271 284 290 332 391 452 458 534 566 573 590 680 806 836 922 947 977 987 1010 1068 1083 1092 1121 1137 1143 1164 1204 1215 1290 1366 1381 1392 1405 1413 1419 1423 1425 1430 1437 2809 2845 2878 2880 2886 2933 2946 2966 2968 3007 3010 3014", "poses_and_their_eV_above_it_on_the_structures_mesh": [["C to 2 Ni; N to 1 Ni (×2); C to 3 Ni", 0.0], ["C to 3 Ni; N to 1 Ni (×2); C to 2 Ni", 0.01], ["C to 3 Ni; N to 1 Ni (×2); C to 2 Ni", 0.04], ["C to 3 Ni; H to 1 Ni; C to 2 Ni; N to 1 Ni", 0.1], ["C to 3 Ni (×2); H to 1 Ni; N to 1 Ni", 0.19]], "structure_Å": "C1 0.00 0.00 1.53; H2 -0.69 0.23 2.37; N3 1.29 -0.53 2.02; C4 1.17 -1.66 2.96; H5 0.67 -1.34 3.89; H6 0.59 -2.46 2.48; H7 2.18 -2.05 3.19; C8 2.01 0.61 2.60; H9 3.05 0.34 2.83; H10 1.50 0.90 3.56; C11 1.88 1.72 1.56; N12 1.85 3.09 2.08; C13 0.65 3.44 2.88; H14 0.70 2.97 3.88; H15 0.61 4.53 3.00; H16 -0.25 3.10 2.36; C17 3.06 3.47 2.85; H18 3.06 4.55 3.01; H19 3.06 2.96 3.84; H20 3.96 3.18 2.29; Ni(s) -0.75 -0.82 0.04; Ni(s) 0.49 1.36 0.25; Ni(s) 1.79 -0.86 0.10; Ni(s) 2.99 1.39 0.06; Ni(s) 1.76 3.56 0.12"}, "run_times": ["a search for a fragment's poses with the learned potential PET-MAD (84 atoms): 1,074 s on 16 vCPUs (Intel Xeon).", "relaxations with a learned potential, and not DFT (84 atoms): 25 s on one shared H100.", "rev-vdW-DF2 relaxation of a slab, 6 runs (64 to 84 atoms): 78 to 381 s each on 16 vCPUs (AMD EPYC).", "rev-vdW-DF2 single point on a slab, with a search for lower electronic states, 4 runs (64 to 84 atoms): 123 to 238 s each on 16 vCPUs (AMD EPYC).", "r²SCAN+rVV10 single point on a slab, with a search for lower electronic states, 2 runs (64 to 84 atoms): 449 to 859 s each on 16 vCPUs (AMD EPYC).", "optB88-vdW single point on a slab, with a search for lower electronic states, 2 runs (64 to 84 atoms): 285 to 463 s each on 16 vCPUs (AMD EPYC, Intel Xeon).", "RPBE single point on a slab, with a search for lower electronic states, 2 runs (64 to 84 atoms): 171 to 187 s each on 16 vCPUs (AMD EPYC, Intel Xeon).", "rev-vdW-DF2 force constants of an adsorbate by finite differences in the DFT code, 4 runs (84 atoms): 714 to 1,357 s each on 16 vCPUs (AMD EPYC, Intel Xeon)."]}